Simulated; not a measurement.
{"film": "amorphous In–Zn oxide (In:Zn = 1:1)", "defect": "one added O", "series": "Added O atoms in amorphous In–Zn oxide (In:Zn = 1:1), from site to site", "method": "Plane-wave PAW DFT in our DFT code, at the one k-point (¼, ¼, ¼) and at the film's own fixed lattice. r²SCAN found the structures, with the middle of a smooth cutoff at 330 eV in the searches and then at 540 eV. HSE06, DD-PBE0 and HISS are single points at those structures, at 510 eV. DD-PBE0 has 1/ε∞ = 0.248 of exact exchange, by the film's calculated ε∞, and HISS is a double range-separated hybrid. An even number of electrons was relaxed without spin, and then tested for a lower magnetic state in r²SCAN, but in the hybrids only at a peroxide's saddles with a narrow gap. \"HSE06, relaxed\" is no single point, but has each structure converged again in HSE06. At each charge DFT relaxed starting structures about the site. Where a first round of those gave a form of the wanted sort, with an even number of electrons, a learned potential proposed more. The lowest form of that sort was taken, which needn't be the lowest in the cell. Where hops were searched, it then settled, step by step, into any lower minimum that it reaches with its charge kept, either over less than 0.2 eV or, if that minimum is no hop away, by a way no higher than its lowest hop. The film wasn't annealed about it. At −2 the added O is an oxide ion like the rest, and is taken to be the one that is left over when all O are matched to the perfect film's sites by the least movement. At 0 two O are bonded, as a peroxide. The first starts lay within about 3.5 Å of the chosen O, and were followed wherever they relaxed to. The charge −1, which has one hole within 4.2 Å of the added O, was searched from their forms. A single hole counts as trapped if two atoms have at least 0.45 of its spin in r²SCAN, by Hirshfeld's moments. r²SCAN tends to spread a hole, and to distort the film too little about it. It may find none where a hybrid would, and the hybrids' single points may bind one too weakly. That, or a missed form, would make the correlation energy U too low. So a hole was also relaxed in HSE06 directly, with the metals pushed back from one O near the defect, and the spin set there. It began from r²SCAN's lowest minimum, or from the form with no hole, and r²SCAN's starts may include its result. In \"HSE06, relaxed\", levels and comparisons between sites take the lower of the two forms, unless that hole went over 4.2 Å away. Where it's over 0.1 eV the lower, those comparisons leave out the other methods' values that involve this charge, as a film's means always do. They leave out those values in every method where HSE06's hole didn't stay at the defect, and r²SCAN's lies over 0.2 eV above one that spread or went elsewhere. A formation energy has the Fermi level at the same method's conduction edge, counts O from ½O₂ at rest, and has Kumagai and Oba's correction for a charge's images. A level (q/q′) is the Fermi level at which those charges' lowest forms tie. Unless they say otherwise, levels are counted from the same method's conduction edge in the perfect cell, with its atoms at rest, so a positive one is in the band. The valence edge is that cell's highest filled level, and a level under it means that the holes would rather be in the band. Two charges' forms may lie at different places, and what is calculated from both then includes the energy of that move. The edges are from a 2×2×2 mesh through Γ. Electrons that spread over more than a quarter of the atoms are the band's, and give no value. Atoms' charges and spins, lengths and harmonic wavenumbers are r²SCAN's, the last with all but the defect's own atoms held. A free energy adds the ideal gases, those atoms' modes and an O₂'s spin states, less the chosen O's three modes for each O of the film that those atoms include or replace, and no other change in the film's vibrations or edges. To see whether the glass itself had relaxed, each of r²SCAN's forms was undone and relaxed, which can miss a gain. A form one hop away wasn't, and may include one. It's the end of a hop that was recorded, and others may end lower. In, Ga and Zn count as bonded to O, F or N within 2.65, 2.35 and 2.5 Å, and to Cl within 0.35 more. Two anions are bonded within 2.1 Å, or 2.3 with Cl. A metal's count of O leaves out an added O₂. Its bond to O is broken or made if it passes that length by 0.15 Å on both sides. Coordinates are in Å from the middle of the defect's anions, or from the O that has most of a lone hole, as are a form's distances to the chosen site and to other forms. The film's change leaves out any atom that is added or taken out, with its bonds.", "film's_making": "The film is modelled by 7 cubic, periodic and stoichiometric cells of 162 atoms, with no surface and no hydrogen of their own. A learned potential cooled each from a melt, at 10 K/ps from 1,900 to 700 K, at no pressure. 5 more of this film's cells were dropped for beginning to crystallise. r²SCAN relaxed the cells to zero pressure, though a cube keeps a shear stress of about 1 GPa, and aged them: it put a vacancy (neutral, and +2) or a proton at each O, or a hydride beside each metal atom, relaxed, undid that and relaxed again, and kept any form that was over 0.04 eV lower with no O–O or metal–metal bond. A wider search can still find lower ones. A sputtered or ALD film isn't made so, and its structure may differ.", "known_errors": "At 30 sites of ten such defects in three compositions, r²SCAN's search was repeated with up to twice the starts and other random shakes. Of their 55 forms, 51 kept their energy within 0.05 eV. The other four differed by 0.3 to 0.5 eV (20 to 35% of r²SCAN's mean gap), two each way, so a search can miss a lower form. In cells four times as large, relaxed again in r²SCAN at the lower cutoff and with no new search, 55 formation energies moved by 0.13 eV, and 39 levels by 0.12 (root mean squares; both about 9% of that gap). Those of charged added O, of two holes and of two trapped electrons moved by up to 0.5. At the same structures, 16 r²SCAN levels differed in VASP by 0.04 eV, and 47 formation energies by 0.08 (root mean squares; 3 and 6% of that gap). From each method's conduction edge, 27 two-electron levels of added O, and of N, F or Cl in an O's place, lay on average 0.60 eV higher in r²SCAN than in the RPA with G₀W₀'s edge, and 0.42 higher in HSE06 (20 and 14% of G₀W₀'s gap). DD-PBE0's and HISS's differed from the RPA's by 2 and 4% of it (root mean squares).", "lab_check": "No energy or level of this defect in an amorphous film was compared with a measurement, so those and their trends with composition are unchecked. We found no sound measured energy of a peroxide of In, Ga or Zn. In crystals, the enthalpies of making Li₂O₂, SrO₂ and BaO₂ from their metals' oxides and O₂ were compared with measured ones, at 298 K and with r²SCAN's harmonic modes. HSE06's were too high by 0.29 eV for each added O (a root mean square; 49% of their size), which misses our bar of 0.2 eV, DD-PBE0's by 49%, HISS's by 41% and r²SCAN's by 27%. HSE06's changes between metals were off by 17% of the measured changes, within our bar of 50%. HSE06's gap of amorphous InGaZnO₄ is 21% under measured ones, and DD-PBE0's and HISS's are 8 to 9% over.", "cell": {"atoms": "In36 Zn36 O90", "side_Å": 12.68, "film's_density_g/cm³": 6.32}, "site": "cell 3, site 123, an O that was chosen at random, apart from its cell's others", "cell's_gap_eV": {"r²SCAN": 0.83, "HSE06": 1.87, "DD-PBE0": 2.53, "HISS": 2.76, "HSE06, relaxed": 1.94}, "calculated_static_permittivity_in_the_correction": 14.6, "charges": [{"charge": "0", "starting_structures": "48", "it_is": "a peroxide ion", "bonds": ["O–O at 1.478 Å"], "its_anions": [{"atom": "O", "its_metals_(and_how_many_O_each_has)": "In at 2.19 Å (6 O), In at 2.23 Å (5 O), In at 2.30 Å (6 O)", "Bader_charge_e": -0.73}, {"atom": "O", "its_metals_(and_how_many_O_each_has)": "Zn at 1.99 Å (4 O), In at 2.27 Å (6 O)", "Bader_charge_e": -0.68}], "from_the_chosen_site_Å": 3.48, "film's_change": {"furthest_move": "Zn by 0.52 Å", "move_over_0.5_Å": "1 Zn", "bonds_broken": "2 Zn–O"}, "atoms_within_3.5_Å_xyz": "O 0.73 0.04 -0.10; O -0.73 -0.04 0.10; In 1.07 -1.37 1.55; Zn -1.63 1.00 -1.35; In 1.18 -0.50 -2.29; In -1.68 0.91 1.92; In 2.08 1.66 0.64; O 0.15 0.17 2.74; O -0.05 1.52 -2.34; O -0.36 -1.85 -2.14; O -0.64 -2.67 1.34; O -2.33 2.00 0.13; Zn -0.63 -3.00 -0.55; O 2.96 -0.22 1.34", "its_own_atoms'_wavenumbers_cm⁻¹": [877, 470, 430, 369, 304, 216], "formation_energy_eV": {"r²SCAN": 0.89, "HSE06": 1.04, "DD-PBE0": 1.03, "HISS": 0.86}, "to_add_for_a_free_energy_eV": {"against": "0.2 bar of O₂"}}, {"charge": "−1", "starting_structures": "16, of which 5 spread the hole over many atoms", "its_anions": [{"atom": "O", "its_metals_(and_how_many_O_each_has)": "In at 2.10 Å (6 O), In at 2.12 Å (6 O), In at 2.13 Å (6 O)", "Bader_charge_e": -1.15, "spin": 0.25}], "atoms_with_at_least_0.1_of_the_hole's_spin": [{"atom": "O", "its_metals_(and_how_many_O_each_has)": "In at 2.10 Å (6 O), In at 2.12 Å (6 O), In at 2.13 Å (6 O)", "Bader_charge_e": -1.15, "spin": 0.25, "is_the_defect's_own_atom": true}, {"atom": "O", "its_metals_(and_how_many_O_each_has)": "Zn at 1.96 Å (4 O), Zn at 2.03 Å (5 O), In at 2.18 Å (6 O), In at 2.22 Å (6 O)", "Bader_charge_e": -1.18, "spin": 0.21, "from_the_first_Å": 2.51, "is_the_defect's_own_atom": false}, {"atom": "O", "its_metals_(and_how_many_O_each_has)": "Zn at 1.93 Å (4 O), Zn at 2.06 Å (5 O), In at 2.13 Å (5 O), In at 2.21 Å (6 O)", "Bader_charge_e": -1.21, "spin": 0.14, "from_the_first_Å": 2.65, "is_the_defect's_own_atom": false}], "from_the_chosen_site_Å": 5.18, "film's_change": {"furthest_move": "O by 1.38 Å", "move_over_0.5_Å": "4 O and 3 Zn", "bonds_broken": "3 In–O and 5 Zn–O", "bonds_made": "1 In–O and 4 Zn–O"}, "atoms_within_3.5_Å_xyz": "O 0.00 0.00 0.00; In 0.93 0.47 -1.83; In -0.25 -2.10 0.25; In -1.93 0.77 0.44; O 0.67 -1.70 -1.73; O -0.61 1.63 1.99; O 2.20 1.53 -0.16; O -2.06 -1.17 1.30; Zn 1.00 2.40 1.25; In 2.75 -0.13 0.93; O 1.83 -2.06 1.08; O -1.01 0.25 -3.01; O -2.14 2.22 -1.08; O 1.83 0.10 2.91", "formation_energy_eV": {"r²SCAN": 0.26, "HSE06": 0.73, "DD-PBE0": 0.45, "HISS": 0.22, "HSE06, relaxed": 0.57}, "of_which_the_images'_correction_in_r²SCAN_eV": 0.06, "the_hole_as_it_relaxed_in_HSE06_directly,_with_that_method's_lengths_and_spins": {"its_anions": [{"atom": "O", "its_metals_(and_how_many_O_each_has)": "In at 2.11 Å (6 O), In at 2.14 Å (6 O), In at 2.18 Å (6 O)", "spin": 0.52}], "atoms_with_at_least_0.1_of_the_hole's_spin": [{"atom": "O", "its_metals_(and_how_many_O_each_has)": "In at 2.11 Å (6 O), In at 2.14 Å (6 O), In at 2.18 Å (6 O)", "spin": 0.52, "is_the_defect's_own_atom": true}, {"atom": "O", "its_metals_(and_how_many_O_each_has)": "Zn at 2.02 Å (4 O), Zn at 2.06 Å (5 O), In at 2.19 Å (6 O), In at 2.21 Å (6 O)", "spin": 0.31, "from_the_first_Å": 2.34, "is_the_defect's_own_atom": false}], "from_the_chosen_site_Å": 5.19, "from_the_other_charges'_forms_Å": {"0": 7.7, "−2": 0.2}, "film's_change": {"furthest_move": "O by 1.36 Å", "move_over_0.5_Å": "4 O and 3 Zn", "bonds_broken": "3 In–O and 4 Zn–O", "bonds_made": "1 In–O and 4 Zn–O"}, "formation_energy_eV": {"HSE06, relaxed": 0.57}}}, {"charge": "−2", "starting_structures": "39", "it_is": "an oxide ion", "its_anions": [{"atom": "O", "its_metals_(and_how_many_O_each_has)": "In at 2.08 Å (6 O), In at 2.10 Å (6 O), In at 2.11 Å (6 O)", "Bader_charge_e": -1.29}], "from_the_chosen_site_Å": 5.19, "film's_change": {"furthest_move": "O by 1.39 Å", "move_over_0.5_Å": "5 O and 3 Zn", "bonds_broken": "3 In–O and 5 Zn–O", "bonds_made": "1 In–O and 4 Zn–O"}, "atoms_within_3.5_Å_xyz": "O 0.00 0.00 0.00; In 0.86 0.38 -1.86; In -1.91 0.76 0.44; In -0.28 -2.09 0.14; O 0.62 -1.77 -1.83; O 2.20 1.52 -0.18; O -0.65 1.66 2.02; O -2.11 -1.20 1.26; Zn 0.95 2.34 1.21; In 2.69 -0.17 0.88; O 1.81 -2.11 1.03; O -1.08 0.24 -3.05; O -2.17 2.20 -1.09; O 1.78 0.05 2.88", "its_own_atoms'_wavenumbers_cm⁻¹": [581, 484, 308], "highest_filled_Kohn–Sham_level,_where_it's_over_the_valence_edge_and_lies_at_the_defect,_from_the_conduction_edge_eV": {"r²SCAN": -0.5, "HSE06": -1.54, "DD-PBE0": -2.21, "HISS": -2.44, "HSE06, relaxed": -1.59}, "formation_energy_eV": {"r²SCAN": -0.36, "HSE06": -0.51, "DD-PBE0": -1.11, "HISS": -1.68, "HSE06, relaxed": -0.58}, "of_which_the_images'_correction_in_r²SCAN_eV": 0.31, "to_add_for_a_free_energy_eV": {"against": "0.2 bar of O₂"}}], "between_the_charges'_forms_in_r²SCAN_Å": {"0 and −1": 7.7, "0 and −2": 7.8, "−1 and −2": 0.1}, "levels_from_the_conduction_edge_eV": {"(0/−2)": {"r²SCAN": -0.62, "HSE06": -0.77, "DD-PBE0": -1.07, "HISS": -1.27}, "(0/−1)": {"r²SCAN": -0.63, "HSE06": -0.31, "DD-PBE0": -0.58, "HISS": -0.63}, "(−1/−2)": {"r²SCAN": -0.62, "HSE06": -1.24, "DD-PBE0": -1.56, "HISS": -1.9, "HSE06, relaxed": -1.15}}, "those_levels_over_the_valence_edge_eV": {"(0/−2)": {"r²SCAN": 0.21, "HSE06": 1.09, "DD-PBE0": 1.46, "HISS": 1.49}, "(0/−1)": {"r²SCAN": 0.21, "HSE06": 1.56, "DD-PBE0": 1.95, "HISS": 2.13}, "(−1/−2)": {"r²SCAN": 0.22, "HSE06": 0.63, "DD-PBE0": 0.97, "HISS": 0.86, "HSE06, relaxed": 0.79}}, "correlation_energy_U,_the_second_electron's_level_less_the_first's_eV": {"r²SCAN": 0.01, "HSE06": -0.93, "DD-PBE0": -0.98, "HISS": -1.27}, "stablest_of_these_charges_at_the_conduction_edge,_before_any_hop": {"r²SCAN": "−2", "HSE06": "−2", "DD-PBE0": "−2", "HISS": "−2"}, "those_methods_agree_on_it": true, "notes": ["At charge −2, this is the form into which it settled while its hops were searched, 0.08 eV under the first search's lowest in r²SCAN.", "At charge 0, relaxing in HSE06 led to another structure, with a move of 0.7 Å, so that has no value.", "At charge −1, the film doesn't go back once the defect is undone, but in r²SCAN stays 0.42 eV over where it began.", "At charge −2, the film doesn't go back once the defect is undone, but in r²SCAN stays 0.42 eV over where it began."], "note_on_the_runs": "A run of rough relaxations has up to four, with the time of all and the steps of the longest.", "run_times": ["rough r²SCAN relaxations of a search, in our DFT code, 49 runs (162 to 163 atoms): 95 to 1,260 s each on 4 vCPUs (AMD EPYC, AMD EPYC 9755, Intel Xeon).", "relaxations with a learned potential, and not DFT, 2 runs (163 atoms): 4 to 8 s each on one shared H100.", "r²SCAN relaxation and single point, in our DFT code, 12 runs (162 to 163 atoms): 206 to 897 s each on 8 vCPUs (AMD EPYC, AMD EPYC 9755).", "single points in HSE06, DD-PBE0, HISS, with the search for lower states, in our DFT code, 6 runs (163 atoms): 36 to 171 s each on one H100.", "HSE06 relaxation and single point, in our DFT code, 8 runs (163 atoms): 20 to 75 s each on one H100.", "r²SCAN force constants by finite differences, in our DFT code, 4 runs (162 to 163 atoms): 254 to 625 s each on 8 vCPUs (AMD EPYC, AMD EPYC 9755).", "the molecule O₂ in each method, in our DFT code (2 atoms): 44 s on one H200.", "rough r²SCAN relaxations of a search, in our DFT code (162 atoms): 57 s on 8 vCPUs (AMD EPYC).", "single points in HSE06, DD-PBE0, HISS, with the search for lower states, in our DFT code (162 atoms): 51 s on one H200.", "HSE06 relaxation and single point, in our DFT code (162 atoms): 19 s on one H200.", "single points in r²SCAN, HSE06, DD-PBE0, HISS, with the search for lower states, in our DFT code (162 atoms): 109 s on one H200.", "single points in HSE06, with the search for lower states, in our DFT code (162 atoms): 41 s on one H200."]}